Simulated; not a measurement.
{"material": "amorphous SiO₂/largely crystalline HfO₂ with an oxide layer of 50% In and 50% Sn", "family": "dipole layers between amorphous silica and largely crystalline hafnia", "design": {"dopant": "Sn", "codopant": "In", "share": 50}, "added_cations_1e14_per_cm2": {"In": 3.63, "Sn": 3.63}, "method": "Learned potentials made this structure. NEP89 quenched the two films, and PET-MAD relaxed them, and then, with every mass set to 25 u, melted the middle of the stack at 5000 K, held it at 3200 K for 4.5 ps, cooled it to 1400 K in 9 ps and then to 100 K, and relaxed it. r²SCAN at 500 eV (PAW, Γ point, dipole correction) then relaxed it for up to 12 steps, towards 0.12 eV/Å. Atoms tagged 0 stayed where the potentials put them, and those tagged 2 moved as one body. The undoped stacks' and crystalline oxides' values were calculated beforehand in the DFT code, with the same PAW files. A threshold shift is the vacuum step of a blank, which is the same stack with a layer of HfO₂, less this stack's.", "check_against_measurements": "This method missed its check: for six elements, differences between mean shifts were 0.32 V off, where 0.25 was allowed and predicting no change gives 0.44. That supports a large change's direction, and not its size. The other quantities are unchecked. No measured shift was compared for In. No measured shift was compared for Sn.", "limits": "There is no silicon channel, gate metal or fixed charge, and the layer was put at the interface by hand. The potentials have no explicit long-range electrostatics. PET-MAD's energies favour large dipoles more than r²SCAN's do, so it probably exaggerates differences between layers. The slab's free faces can set its gap. The melt's height is fixed by an assumed volume for each oxide, which the added thickness mostly repeats.", "note": "This is one small glass. Its step scatters from glass to glass by 0.6 to 1.2 V, depending on the layer, so only the mean of many is a prediction. A state's shares are as the DFT code divides it among the atoms, and another division would give other shares.", "zero_of_the_shifts": "The blank only adds HfO₂ to HfO₂, which should shift nothing, yet its vacuum step lies 0.26 ± 0.05 V from that of the stack with no layer, for an unknown cause. So the zero of these shifts is unsure by about that much, and those from the blank were mostly more negative than the measured ones. This layer's mean shift is negative from the blank and positive from the stack with no layer, so the calculation doesn't show which way it moves a threshold.", "threshold_shift_of_all_cells_V": {"mean": -0.106, "standard_error": 0.069, "cells": 125, "mean_from_the_stack_with_no_layer": 0.149}, "r2SCAN": {"vacuum_step_hafnia_less_silica_eV": -1.734, "slab_gap_eV": 2.716, "highest_filled_state_shares": {"O": 0.95, "Si": 0.0, "Hf": 0.05, "In": 0.0, "Sn": 0.0}, "lowest_empty_state_shares": {"O": 0.57, "Si": 0.02, "Hf": 0.04, "In": 0.18, "Sn": 0.19}, "threshold_shift_V": 0.311, "largest_force_left_eV_per_angstrom": 0.089, "dopants": {"In": {"effective_coordination_number": 4.33, "oxygen_bond_angstrom": 2.094, "share_of_its_oxygens_on_Si": 0.47, "share_of_its_oxygens_on_Hf": 0.4}, "Sn": {"effective_coordination_number": 4.93, "oxygen_bond_angstrom": 2.025, "share_of_its_oxygens_on_Si": 0.45, "share_of_its_oxygens_on_Hf": 0.45}}, "Si_O_Si_bridges": 42, "oxygens_on_one_Si": 12, "O_O_bonds": 0}, "structure_from_the_learned_potentials": {"cell_angstrom": [10.5, 10.5, 29.0], "elements": "O O Si O O O O O O Si Si O Si Si Si O O O Si O O O Si O O O Si Si O O Si O O O Si O Si O O Si O O O O O Si O Si O Si Si O O Si Si Si O O O O O Si O O O O Si Si O O O O Hf Hf O Hf O O Hf O Hf O O Hf Hf O Hf O Hf O O O O O O Hf O O O O O Hf O Hf O O Hf Hf O O Hf O O O O O O O O O Hf O O O O Hf O O Hf Hf Hf O O Hf O Hf Hf O O O O O Hf O In O O O Sn O O O O O In O O Sn O Sn In In O O Sn O", "tags": "1000010001111101010001000001111010010001110111011001110010010001001010101112121211112221212222111111221111212121222121221211221211112222222211221111111111111111111111", "positions_angstrom": [[5.268, 4.559, 10.1], [2.27, 1.735, 8.331], [4.449, 5.534, 6.133], [8.019, 7.15, 5.14], [8.524, 3.012, 6.365], [9.944, 5.568, 10.221], [5.318, 6.712, 5.392], [0.569, 9.319, 8.581], [6.514, 10.289, 7.631], [2.849, 0.762, 9.52], [2.216, 7.653, 11.933], [5.636, 8.448, 9.466], [0.774, 10.463, 11.739], [4.595, 3.911, 14.014], [6.81, 8.898, 8.448], [7.35, 4.676, 11.717], [5.598, 1.404, 5.768], [8.315, 9.057, 9.078], [6.651, 0.181, 6.033], [6.735, 7.722, 7.338], [9.37, 0.597, 7.784], [5.83, 2.801, 14.301], [8.494, 4.187, 7.478], [1.124, 5.967, 8.256], [9.398, 8.479, 6.831], [2.342, 7.92, 7.109], [1.857, 1.486, 6.743], [10.108, 3.904, 10.019], [4.234, 1.037, 10.335], [1.898, 7.014, 13.417], [6.856, 1.806, 13.476], [7.057, 4.287, 8.178], [4.868, 4.749, 12.678], [2.818, 5.676, 6.039], [5.484, 4.293, 8.523], [9.5, 10.225, 15.395], [4.62, 2.615, 6.266], [8.17, 0.663, 5.596], [8.886, 5.684, 7.061], [5.26, 8.225, 11.031], [1.243, 8.919, 11.785], [5.933, 6.828, 11.469], [1.88, 10.378, 6.511], [3.726, 8.124, 11.582], [9.599, 3.142, 11.317], [1.045, 5.658, 9.822], [4.791, 5.529, 7.728], [0.872, 6.183, 14.393], [5.823, 9.626, 11.622], [1.972, 9.331, 7.744], [1.638, 6.504, 6.79], [3.279, 7.459, 16.023], [4.048, 0.392, 12.94], [5.876, 5.204, 11.471], [9.27, 1.555, 6.461], [6.573, 7.714, 5.719], [1.917, 6.586, 10.765], [0.367, 1.914, 6.184], [4.869, 4.063, 5.533], [6.208, 1.637, 12.01], [4.868, 2.918, 7.867], [9.285, 6.987, 6.179], [3.149, 9.836, 8.736], [4.878, 4.83, 15.367], [9.59, 3.572, 8.506], [6.321, 9.27, 5.246], [5.017, 0.544, 11.694], [9.541, 9.507, 8.087], [1.653, 0.742, 10.642], [3.066, 2.214, 5.946], [1.267, 4.036, 9.985], [0.346, 6.641, 5.788], [4.828, 4.883, 19.741], [8.456, 5.088, 19.186], [10.083, 0.368, 20.2], [3.163, 0.832, 22.322], [6.542, 0.654, 20.224], [8.413, 9.924, 21.843], [4.932, 9.838, 19.611], [6.662, 7.519, 23.857], [0.799, 3.892, 16.901], [9.798, 5.154, 17.483], [10.222, 5.735, 20.097], [6.836, 1.861, 18.632], [10.163, 6.08, 22.333], [3.159, 4.705, 23.807], [8.416, 3.415, 23.43], [2.932, 3.638, 17.133], [4.914, 8.666, 23.428], [5.332, 3.252, 18.665], [1.414, 7.196, 22.041], [4.912, 1.95, 22.037], [4.914, 7.198, 22.039], [3.161, 9.956, 23.79], [8.574, 7.422, 18.497], [8.624, 9.355, 19.751], [0.38, 2.225, 15.961], [1.721, 0.774, 18.111], [8.176, 3.179, 19.151], [0.029, 8.458, 19.501], [10.162, 7.518, 23.856], [3.163, 6.079, 22.334], [3.075, 8.909, 19.057], [1.572, 4.839, 19.814], [4.781, 0.821, 18.216], [1.696, 5.948, 17.992], [6.662, 6.082, 22.331], [3.281, 2.172, 18.611], [10.167, 2.265, 23.85], [3.158, 0.69, 20.235], [8.413, 8.669, 23.428], [8.131, 0.008, 18.179], [8.418, 4.674, 21.85], [1.417, 1.949, 22.031], [1.409, 9.921, 21.843], [7.108, 1.96, 16.611], [6.665, 9.961, 23.8], [2.567, 0.067, 15.677], [4.918, 9.922, 21.844], [10.168, 4.708, 23.808], [1.379, 10.003, 19.713], [3.163, 2.262, 23.857], [6.669, 5.79, 20.068], [10.441, 7.029, 15.51], [4.909, 4.672, 21.851], [4.912, 3.415, 23.432], [4.752, 6.083, 18.053], [6.664, 4.708, 23.802], [3.234, 9.083, 17.008], [6.493, 7.343, 17.984], [0.044, 7.176, 17.795], [3.192, 6.014, 20.27], [8.412, 7.198, 22.039], [10.165, 0.83, 22.324], [6.663, 2.268, 23.853], [1.413, 8.665, 23.428], [6.663, 0.833, 22.325], [3.166, 7.516, 23.859], [10.162, 9.959, 23.799], [8.414, 1.949, 22.037], [7.91, 5.04, 14.546], [3.216, 3.526, 20.034], [1.416, 3.414, 23.429], [1.413, 4.67, 21.848], [2.639, 1.3, 13.99], [10.39, 5.317, 13.443], [1.711, 5.172, 15.394], [0.964, 3.268, 18.764], [9.016, 10.119, 13.4], [3.174, 3.22, 14.028], [8.594, 8.246, 13.312], [5.176, 8.91, 17.602], [7.22, 5.42, 17.46], [1.013, 8.945, 17.182], [8.383, 7.023, 14.887], [0.864, 0.579, 13.264], [8.338, 2.415, 13.597], [8.861, 4.204, 12.847], [7.135, 0.291, 14.117], [0.667, 0.319, 16.39], [7.509, 10.314, 16.205], [6.874, 3.977, 16.027], [7.255, 8.173, 16.21], [9.642, 10.49, 11.576], [3.408, 5.586, 16.609], [6.6, 8.567, 19.684]]}, "structure_after_r2SCAN": {"cell_angstrom": [10.5, 10.5, 29.0], "elements": "O O Si O O O O O O Si Si O Si Si Si O O O Si O O O Si O O O Si Si O O Si O O O Si O Si O O Si O O O O O Si O Si O Si Si O O Si Si Si O O O O O Si O O O O Si Si O O O O Hf Hf O Hf O O Hf O Hf O O Hf Hf O Hf O Hf O O O O O O Hf O O O O O Hf O Hf O O Hf Hf O O Hf O O O O O O O O O Hf O O O O Hf O O Hf Hf Hf O O Hf O Hf Hf O O O O O Hf O In O O O Sn O O O O O In O O Sn O Sn In In O O Sn O", "tags": "1000010001111101010001000001111010010001110111011001110010010001001010101112121211112221212222111111221111212121222121221211221211112222222211221111111111111111111111", "positions_angstrom": [[5.27, 4.579, 10.088], [2.27, 1.735, 8.331], [4.449, 5.534, 6.133], [8.019, 7.15, 5.14], [8.524, 3.012, 6.365], [10.043, 5.54, 10.268], [5.318, 6.712, 5.392], [0.569, 9.319, 8.581], [6.514, 10.289, 7.631], [2.913, 0.779, 9.491], [2.265, 7.68, 11.824], [5.618, 8.478, 9.444], [0.804, 10.431, 11.612], [4.645, 3.943, 13.923], [6.81, 8.898, 8.448], [7.426, 4.733, 11.581], [5.598, 1.404, 5.768], [8.314, 9.049, 9.076], [6.651, 0.181, 6.033], [6.735, 7.722, 7.338], [9.37, 0.597, 7.784], [5.863, 2.825, 14.19], [8.494, 4.187, 7.478], [1.124, 5.967, 8.256], [9.398, 8.479, 6.831], [2.342, 7.92, 7.109], [1.857, 1.486, 6.743], [10.173, 3.882, 9.992], [4.332, 1.06, 10.236], [1.932, 7.124, 13.324], [6.926, 1.873, 13.367], [7.057, 4.287, 8.178], [4.947, 4.804, 12.617], [2.818, 5.676, 6.039], [5.484, 4.293, 8.523], [9.566, 10.326, 15.292], [4.62, 2.615, 6.266], [8.17, 0.663, 5.596], [8.886, 5.684, 7.061], [5.299, 8.275, 11.014], [1.237, 8.88, 11.539], [5.978, 6.879, 11.438], [1.88, 10.378, 6.511], [3.768, 8.207, 11.563], [9.682, 3.122, 11.298], [1.13, 5.622, 9.813], [4.791, 5.529, 7.728], [0.924, 6.275, 14.287], [5.893, 9.668, 11.592], [1.972, 9.331, 7.744], [1.638, 6.504, 6.79], [3.399, 7.579, 15.857], [4.154, 0.557, 12.851], [5.935, 5.256, 11.411], [9.27, 1.555, 6.461], [6.573, 7.714, 5.719], [2.075, 6.515, 10.722], [0.367, 1.914, 6.184], [4.869, 4.063, 5.533], [6.331, 1.694, 11.878], [4.868, 2.918, 7.867], [9.285, 6.987, 6.179], [3.149, 9.836, 8.736], [4.949, 4.883, 15.255], [9.59, 3.572, 8.506], [6.321, 9.27, 5.246], [5.124, 0.611, 11.6], [9.541, 9.507, 8.087], [1.767, 0.79, 10.657], [3.066, 2.214, 5.946], [1.331, 3.994, 9.92], [0.346, 6.641, 5.788], [4.956, 5.012, 19.56], [8.58, 5.22, 19.028], [10.209, 0.519, 20.0], [3.292, 0.996, 22.131], [6.651, 0.811, 20.042], [8.541, 10.088, 21.652], [5.056, 9.98, 19.43], [6.79, 7.683, 23.665], [0.9, 3.972, 16.735], [9.915, 5.242, 17.332], [10.361, 5.896, 19.895], [6.968, 1.994, 18.451], [10.291, 6.244, 22.142], [3.287, 4.87, 23.616], [8.544, 3.579, 23.238], [3.032, 3.768, 16.976], [5.042, 8.831, 23.236], [5.446, 3.375, 18.475], [1.542, 7.36, 21.85], [5.04, 2.115, 21.845], [5.042, 7.362, 21.847], [3.289, 10.12, 23.599], [8.687, 7.543, 18.347], [8.742, 9.484, 19.588], [0.547, 2.302, 15.756], [1.859, 0.882, 17.91], [8.281, 3.317, 18.991], [0.148, 8.601, 19.349], [10.29, 7.682, 23.665], [3.291, 6.243, 22.142], [3.204, 9.054, 18.885], [1.704, 4.959, 19.63], [4.9, 0.941, 18.01], [1.818, 6.071, 17.829], [6.79, 6.246, 22.139], [3.413, 2.3, 18.432], [10.295, 2.43, 23.658], [3.281, 0.847, 20.043], [8.541, 8.834, 23.237], [8.229, 0.133, 18.02], [8.546, 4.838, 21.659], [1.545, 2.114, 21.84], [1.537, 10.086, 21.652], [7.23, 2.076, 16.448], [6.794, 10.126, 23.608], [2.655, 0.134, 15.481], [5.047, 10.087, 21.653], [10.296, 4.872, 23.616], [1.494, 10.146, 19.53], [3.291, 2.426, 23.665], [6.786, 5.946, 19.883], [10.518, 7.132, 15.402], [5.037, 4.836, 21.659], [5.041, 3.579, 23.24], [4.86, 6.216, 17.881], [6.792, 4.873, 23.61], [3.367, 9.208, 16.836], [6.61, 7.46, 17.832], [0.153, 7.283, 17.667], [3.319, 6.146, 20.08], [8.54, 7.363, 21.848], [10.293, 0.995, 22.132], [6.791, 2.432, 23.661], [1.542, 8.83, 23.236], [6.791, 0.997, 22.133], [3.294, 7.68, 23.668], [10.291, 10.124, 23.607], [8.543, 2.114, 21.845], [7.953, 5.132, 14.4], [3.349, 3.667, 19.851], [1.544, 3.578, 23.238], [1.542, 4.834, 21.657], [2.635, 1.39, 13.808], [10.447, 5.384, 13.362], [1.798, 5.281, 15.261], [1.093, 3.368, 18.594], [9.115, 10.203, 13.303], [3.204, 3.295, 13.916], [8.739, 8.324, 13.191], [5.31, 9.044, 17.414], [7.338, 5.543, 17.3], [1.13, 9.038, 17.038], [8.464, 7.097, 14.753], [0.902, 0.453, 13.18], [8.39, 2.511, 13.534], [8.918, 4.278, 12.741], [7.215, 0.354, 13.987], [0.771, 0.392, 16.22], [7.545, 10.393, 16.076], [6.938, 4.084, 15.897], [7.353, 8.263, 16.059], [9.68, 10.546, 11.446], [3.497, 5.715, 16.456], [6.716, 8.714, 19.516]]}, "run_times": ["melt and quench of 2 cells with the learned potential PET-MAD, 64 runs (166 atoms): 2,500 to 6,075 s each on 4 vCPUs (AMD EPYC, Intel Xeon).", "r²SCAN relaxation, 127 runs (166 atoms): 131 to 1,155 s each on 16 vCPUs (AMD EPYC, Intel Xeon).", "HSE06 single point, 4 runs (166 atoms): 437 to 1,219 s each on 16 vCPUs (AMD EPYC, Intel Xeon)."]}